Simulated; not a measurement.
{"formula": "ZrTiCo2", "space_group": "Cmcm", "property": "orbital make-up of the electronic states", "method": {"name": "r²SCAN, with Löwdin's projections of the states", "program": "our DFT code", "known_error": "In our tests on 61 crystals, our DFT code and VASP agreed within 0.05 eV on a centre and 1 point on a share nine times in ten, but another choice of orbitals often changes a share by 10 to 60% of itself, and typically moves a centre by 0.1 eV, or by 0.3 for an early metal's d and 0.7 for a metal's p."}, "notes": ["Our DFT code projects the states on free atoms' orbitals, made orthogonal by Löwdin's method, and our own script averages over energy, so counts and shares are approximate.", "A shell's centre is the mean energy of the middle 80% of its filled states, over all its element's atoms, and its marks are the means around their 10% and 90% points. Its count includes its share of the bonds, so a formally empty shell has one too.", "Energies are from the Fermi level, and states are counted down to −12 eV, or −17 for Zr 4d and Ti 3d. A shell may have gaps between its marks, so its centre is a mean and needn't be a level. Weight in a distant band can pull a mark far out, and the centre too.", "Densities of states are of both spins, and are converged to about 5%, except beside narrow peaks and in dips. Those at the Fermi level are averaged over about 0.1 eV, so beside a steep edge they take in its tail.", "The rest of the states lies in shells that aren't named, such as most elements' outer s, or in no orbital, as between the atoms. Most metals' empty p shells aren't projected on, so their neighbours' counts and shares take in part of that weight.", "The remaining notes are on the crystal's structure and ground state.", "r²SCAN puts the magnetic metals Cr, Fe and Co too low in energy beside many of their compounds, so one that has been made can seem unstable, most of all where that element is among its competing phases.", "r²SCAN can give a metal moments that are too large, or that the real one lacks, and can choose the wrong order."], "caution": "The crystal's structure or ground state is in some doubt; see the notes after the results.", "structure": {"cell": {"a": 6.225, "b": 8.822, "c": 4.364}, "sites": [["Zr", "4c", 0, 0.1306, 0.25], ["Ti", "4c", 0, 0.6189, 0.25], ["Co", "8g", 0.2388, 0.3789, 0.25]], "relaxed_in": "r²SCAN", "starting_structure": "a calculated one from the Alexandria database"}, "values": {"filled_shells": {"Zr 4d": {"electrons_per_atom": 3.3, "centre_eV": -2.56, "lower_mark_eV": -4.3, "upper_mark_eV": -0.6}, "Ti 3d": {"electrons_per_atom": 2.9, "centre_eV": -2.18, "lower_mark_eV": -4.0, "upper_mark_eV": -0.5}, "Co 3d": {"electrons_per_atom": 7.8, "centre_eV": -2.54, "lower_mark_eV": -3.9, "upper_mark_eV": -1.4}}, "states_at_the_fermi_level_per_eV_per_atom": 0.54, "mean_states_per_eV_per_atom_in_ranges_from_the_fermi_level": {"−1.5 to 0 eV": 0.77, "−0.3 to 0 eV": 0.54, "0 to 0.3 eV": 0.59, "0 to 1.5 eV": 1.28}, "shares_at_the_fermi_level_percent": {"Ti 3d": 35, "Zr 4d": 29, "Co 3d": 18, "the rest": 18}, "states_at_the_fermi_level_per_eV_per_atom_of_its_element": {"Zr 4d": 0.63, "Ti 3d": 0.76, "Co 3d": 0.19}}, "ground_state": {"method": "r²SCAN", "program": "our DFT code", "energy_above_hull_meV_per_atom": 37, "magnetic_order": "ferromagnetic"}, "notes_on_the_results": {"notes": ["Within 1.5 eV of the Fermi level the density of states, per eV and atom and averaged over about 0.1 eV, is highest (2.45) at +1.20 eV. Within 1.5 eV of the Fermi level it is lowest (0.47) at −0.70 eV.", "The remaining notes are on the crystal's structure and ground state.", "The crystal's relaxation moved far from the starting structure.", "The crystal's relaxation began in space group P2_1/m with 8 atoms in the primitive cell, and ended within 0.03 Å of the higher symmetry of space group Cmcm."]}, "run_times": {"this_property": ["Our DFT code, r²SCAN single point with density of states (8 atoms, 392 k-points, 2,535-point k-mesh for the density of states, spin-polarised): 51 s on 16 vCPUs (Intel Xeon)."]}}